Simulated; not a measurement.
{"material": "amorphous Zn₆₁Sn₃₉ oxide", "family": "amorphous oxide semiconductors", "design": {"base": "Zn", "second": "Sn", "second_percent": 39, "third": null, "third_percent": 0, "fourth": null, "fourth_percent": 0}, "nominal_atomic_percent": {"O": 58.16, "Sn": 16.32, "Zn": 25.52}, "method": "One cell of this glass, which learned potentials quenched from the melt and DFT then relaxed. One cell's values scatter about the glass's. Springs kept the hot anions from pairing. So fast a quench leaves more disorder than a real glass has, and the composition may really crystallise or unmix. VASP then calculated the cells in r²SCAN+rVV10 at one k-point, without spin. A cell counts as relaxed if no force is over 0.15 eV/Å. A learned potential proposes how the ions follow a strain or a field, and directions in which it slides are pinned. That can leave one cell's modulus a fifth too high. The moduli are Voigt's averages, an upper bound. Neighbours are counted within 1.32 times the cation's usual distance to its three nearest anions, and their means are over the cations. The mean bond length averages each kind of bond's median. The formation energy is from the elements' crystals and molecules, whose runs had their own cutoff and k-meshes, with no correction. The electrons' responses are plain r²SCAN's. ε∞ is from our DFT code, by perturbation theory on a 3×3×3 mesh, with the cells as VASP had relaxed them. The ions' part of κ is VASP's, with Born charges from a finite field at one k-point. The spectrum is VASP's, of independent electrons on a 3×3×3 mesh, with the empty bands raised by HSE06's shift. Tauc's line is fitted where α is 30,000 to 200,000 per cm, and no gap is given where it ends well below the cells' lowest transitions. The index is at 633 nm, from our DFT code's ε∞, with that spectrum's dispersion.", "check_against_measurements": {"summary": "Against measurements on dense films and bulk glasses of oxides and oxynitrides, this method's mean error, and its root-mean-square error in a change, were: density 1% low and 5% (45 cases); Young's modulus 18% low and 21% (29 cases); index 1% high and 3% (34 cases); dielectric constant κ 3% low and 37% (76 cases); Tauc gap 13% low and 23% (31 cases, and 1 with no value). Over amorphous materials of all sorts, they were 1% high and 2% for 50 bond lengths, and 1% high and 13% for 53 coordination numbers. No formation energy or thermal conductivity was compared. Those cases had ε∞ from VASP's finite field at one k-point, so the index and κ with our DFT code's ε∞ haven't been compared with measurements.", "properties": {"density": {"bar": "met", "least_change_taken_as_resolved": "12%"}, "Young's modulus": {"bar": "missed, with an error in a change of 21% (23% among films), against a bar of 11% and 64% for predicting no change", "least_change_taken_as_resolved": "26%"}, "refractive index": {"bar": "missed, with an error in a change of 4.1% among films, against a bar of 3.5% and 19% for predicting no change", "least_change_taken_as_resolved": "7%"}, "dielectric constant κ": {"bar": "missed, with an error in a change of 37% (45% among films), against a bar of 15% and 90% for predicting no change", "least_change_taken_as_resolved": "57%"}, "mean bond length": {"bar": "missed, with an error in a change of 2.7% among films, against a bar of 2% and 22% for predicting no change", "least_change_taken_as_resolved": "4%"}, "mean coordination number": {"bar": "missed, with an error in a change of 13% (15% among films), against a bar of 10% and 69% for predicting no change", "least_change_taken_as_resolved": "17%"}}}, "atoms_in_the_cell": {"O": 57, "Sn": 16, "Zn": 25}, "density_g_per_cm3": 5.929, "youngs_modulus_gpa": 103.065, "mean_coordination": 4.756, "mean_bond_length_angstrom": 2.018, "formation_energy_ev_per_atom": -1.648, "static_dielectric_constant": 13.669, "refractive_index": 2.111, "bulk_modulus_gpa": 101.78, "shear_modulus_gpa": 38.71, "electronic_dielectric_constant": 4.189, "hse06_gap_between_levels_at_gamma_ev": 2.262, "failures": [], "structure_from_the_learned_potential": {"cubic_cell_side_angstrom": 10.782, "positions_angstrom": {"O": [[8.674, 9.179, 4.612], [1.108, 6.887, 5.141], [8.925, 6.716, 8.848], [1.512, 3.067, 1.163], [7.517, 4.811, 6.969], [1.193, 7.845, 0.444], [4.329, 0.895, 4.069], [1.549, 5.612, 2.123], [4.948, 2.702, 1.482], [6.516, 4.349, 10.488], [1.856, 2.172, 4.285], [7.357, 8.248, 7.181], [8.309, 3.111, 4.919], [0.903, 6.917, 8.107], [1.343, 4.166, 8.894], [7.115, 0.998, 3.281], [5.202, 8.962, 5.58], [1.911, 9.424, 8.147], [10.668, 4.842, 6.65], [3.165, 7.414, 6.792], [4.97, 9.896, 1.753], [8.671, 3.112, 1.542], [6.616, 4.691, 3.08], [4.147, 3.697, 9.54], [3.444, 4.165, 3.707], [10.656, 4.167, 4.006], [1.853, 1.397, 9.219], [6.702, 0.813, 0.362], [3.51, 1.479, 7.106], [1.318, 10.749, 1.779], [5.565, 6.848, 8.81], [4.285, 0.869, 10.224], [6.82, 8.232, 3.141], [8.62, 6.414, 1.316], [9.361, 3.438, 8.893], [5.57, 3.157, 5.394], [9.782, 9.029, 10.295], [10.623, 7.887, 2.691], [10.578, 5.092, 10.622], [6.427, 2.041, 8.554], [10.329, 9.24, 6.749], [4.959, 6.175, 1.287], [8.407, 6.38, 4.716], [2.918, 4.017, 6.502], [5.205, 10.022, 8.366], [5.852, 6.362, 5.41], [10.021, 0.862, 4.027], [7.525, 0.337, 6.082], [7.116, 9.019, 10.536], [3.535, 9.113, 10.069], [9.111, 10.284, 1.688], [10.13, 1.247, 10.459], [1.916, 9.88, 5.006], [8.551, 10.705, 8.596], [10.377, 1.493, 6.696], [2.96, 6.07, 10.018], [3.527, 7.927, 3.507]], "Sn": [[3.659, 2.629, 5.13], [0.072, 9.296, 1.268], [10.354, 5.243, 8.598], [3.274, 0.039, 8.611], [1.552, 3.804, 3.033], [7.021, 4.723, 5.016], [9.448, 10.744, 5.72], [7.038, 8.087, 5.214], [2.119, 7.794, 9.492], [5.386, 0.984, 2.354], [2.742, 3.013, 8.234], [4.898, 5.6, 10.159], [5.347, 9.888, 10.537], [1.387, 8.506, 6.376], [5.625, 2.467, 10.323], [8.521, 10.686, 10.597]], "Zn": [[7.634, 4.712, 1.441], [1.773, 4.697, 0.053], [7.844, 10.0, 3.065], [1.294, 1.323, 0.37], [4.126, 7.072, 5.132], [8.387, 7.511, 10.575], [1.742, 7.226, 3.228], [7.627, 3.37, 8.112], [10.189, 1.505, 8.549], [5.09, 7.83, 2.321], [10.211, 3.12, 5.662], [1.137, 0.438, 3.738], [4.835, 4.569, 2.462], [1.864, 5.643, 6.651], [10.671, 6.33, 1.288], [5.058, 8.246, 7.479], [7.219, 6.413, 7.888], [9.101, 8.72, 8.181], [8.914, 2.278, 3.181], [8.657, 7.33, 3.002], [9.799, 3.238, 0.081], [3.799, 9.788, 4.49], [10.219, 5.851, 5.007], [6.812, 1.755, 5.118], [6.779, 0.254, 7.811]]}}, "structure_relaxed_by_dft": {"cubic_cell_side_angstrom": 10.758, "positions_angstrom": {"O": [[8.679, 9.145, 4.593], [1.108, 6.863, 5.123], [8.905, 6.698, 8.837], [1.531, 3.049, 1.169], [7.496, 4.807, 6.966], [1.183, 7.818, 0.442], [4.29, 0.901, 4.047], [1.556, 5.597, 2.104], [4.939, 2.709, 1.471], [6.515, 4.337, 10.441], [1.84, 2.179, 4.296], [7.349, 8.249, 7.177], [8.298, 3.109, 4.923], [0.887, 6.902, 8.091], [1.332, 4.153, 8.877], [7.094, 1.018, 3.274], [5.189, 8.955, 5.568], [1.909, 9.404, 8.123], [10.642, 4.823, 6.632], [3.158, 7.39, 6.783], [4.944, 9.886, 1.749], [8.635, 3.099, 1.529], [6.602, 4.692, 3.082], [4.135, 3.683, 9.511], [3.438, 4.166, 3.709], [10.619, 4.161, 3.981], [1.835, 1.385, 9.187], [6.689, 0.815, 0.351], [3.496, 1.474, 7.072], [1.334, 10.711, 1.782], [5.556, 6.852, 8.809], [4.265, 0.868, 10.195], [6.8, 8.24, 3.14], [8.592, 6.41, 1.329], [9.343, 3.41, 8.862], [5.561, 3.153, 5.375], [9.762, 9.006, 10.259], [10.606, 7.874, 2.695], [10.548, 5.072, 10.605], [6.39, 2.018, 8.514], [10.308, 9.202, 6.737], [4.955, 6.169, 1.276], [8.383, 6.372, 4.717], [2.923, 4.017, 6.493], [5.18, 9.992, 8.343], [5.837, 6.358, 5.4], [9.996, 0.86, 4.003], [7.516, 0.307, 6.053], [7.098, 8.996, 10.509], [3.514, 9.09, 10.064], [9.086, 10.242, 1.683], [10.12, 1.235, 10.455], [1.908, 9.855, 4.999], [8.545, 10.703, 8.574], [10.385, 1.471, 6.674], [2.957, 6.049, 9.984], [3.52, 7.914, 3.488]], "Sn": [[3.652, 2.625, 5.129], [0.073, 9.274, 1.263], [10.323, 5.223, 8.581], [3.265, 0.043, 8.578], [1.551, 3.8, 3.031], [7.008, 4.721, 5.016], [9.447, 10.71, 5.701], [7.025, 8.085, 5.212], [2.11, 7.772, 9.471], [5.367, 0.995, 2.352], [2.728, 3.007, 8.215], [4.89, 5.581, 10.13], [5.324, 9.86, 10.513], [1.38, 8.475, 6.361], [5.614, 2.457, 10.291], [8.502, 10.666, 10.573]], "Zn": [[7.609, 4.708, 1.44], [1.771, 4.689, 0.064], [7.826, 10.004, 3.072], [1.305, 1.313, 0.375], [4.109, 7.054, 5.111], [8.354, 7.485, 10.553], [1.745, 7.216, 3.207], [7.6, 3.354, 8.096], [10.178, 1.493, 8.53], [5.086, 7.818, 2.316], [10.202, 3.105, 5.655], [1.142, 0.444, 3.729], [4.82, 4.578, 2.464], [1.855, 5.623, 6.634], [10.63, 6.301, 1.304], [5.03, 8.216, 7.46], [7.204, 6.413, 7.874], [9.103, 8.697, 8.185], [8.897, 2.295, 3.178], [8.643, 7.342, 3.011], [9.779, 3.221, 0.078], [3.79, 9.768, 4.474], [10.191, 5.839, 4.995], [6.812, 1.754, 5.126], [6.766, 0.221, 7.781]]}}, "run_times": ["r²SCAN response to a field in our DFT code, 4 runs (98 atoms): 26 to 34 s each on one H100."]}